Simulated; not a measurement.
{"formula": "BaCO3", "space_group": "Pmmn", "property": "effective masses", "method": {"name": "r²SCAN without spin–orbit coupling or phonons, as the bare bands' conductivity masses, averaged over each edge's carriers at 300 K", "program": "The DFT code and BoltzTraP2 26.3.1", "known_error": "In our tests against HSE06 with spin–orbit coupling, r²SCAN's mean masses were 8% off for the electrons of 12 semiconductors and 13% off for the holes of nine, which were mostly too light."}, "notes": ["A carrier's mass is the harmonic mean over directions.", "The distance to the next band is the least at one k-point, among the states within 0.1 eV of the edge.", "Coordinates of k are in the reciprocal axes of the conventional cell.", "The remaining notes are on the crystal's structure and ground state.", "The gap in r²SCAN is typically 20 to 30% too narrow, by our tests."], "structure": {"origin_choice": 2, "cell": {"a": 5.188, "b": 5.539, "c": 4.627}, "sites": [["Ba", "2a", 0.25, 0.25, 0.1226], ["C", "2b", 0.25, 0.75, 0.4952], ["O", "2b", 0.25, 0.75, 0.216], ["O", "4e", 0.25, 0.5486, 0.6342]], "relaxed_in": "r²SCAN", "starting_structure": "a calculated one from the Materials Cloud three-dimensional crystals database, as copied in the data set Massive Atomic Diversity"}, "values": {"electron_mass_mₑ": 2.0, "electron_masses_by_direction_mₑ": {"along b": 1.8, "along c": 2.0, "along a": 2.2}, "electron_density_of_states_mass_mₑ": 6.3, "effective_density_of_conduction_states_at_300_K_per_cm3": 3.9e+20, "conduction_bottom_at": "near k = (0.22, 0.36, 0)", "distance_to_the_next_conduction_band_eV": 0.0, "hole_mass_mₑ": 2.4, "hole_masses_by_direction_mₑ": {"along c": 1.3, "along b": 2.3, "along a": 18}, "hole_density_of_states_mass_mₑ": 3.4, "effective_density_of_valence_states_at_300_K_per_cm3": 1.6e+20, "valence_top_at": "zone-boundary point k = (0, 0, 0.5)", "distance_to_the_next_valence_band_eV": 0.0}, "ground_state": {"method": "r²SCAN", "program": "dft", "energy_above_hull_meV_per_atom": 47, "magnetic_order": "none"}, "notes_on_the_results": {"notes": ["The remaining notes are on the crystal's structure and ground state.", "The crystal lies 47 meV per atom above another structure of this formula, a measured one (COD 9013804) in space group Pnma."]}, "run_times": {"this_property": ["r²SCAN single point with band energies, 3 runs (10 atoms, 72 k-points): from 6 s (bands at 1 k-point) to 17 s (bands at 140 k-points) on 4 vCPUs (AMD EPYC), summing to 32 s.", "r²SCAN single point with band energies, 4 runs (10 atoms, 72 k-points): from 5 s (bands at 277 k-points) to 12 s (bands at 320 k-points) on 16 vCPUs (AMD EPYC), summing to 29 s.", "BoltzTraP2, band interpolation and Boltzmann transport (10 atoms, 5 bands, 710 irreducible k-points): 41 s on 4 vCPUs (AMD EPYC).", "Together these used 13 vCPU-minutes."]}}